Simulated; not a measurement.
{"formula": "Sc4GeSbSe2", "space_group": "P2/m", "property": "Mössbauer parameters", "of": {"nucleus": "121Sb"}, "method": {"name": "r²SCAN", "program": "dft", "known_error": "In our tests its isomer shifts missed 16 measured ones by 0.5 mm/s on average, and its quadrupole couplings missed 83 measured ones of various elements, three of them Sb's, by 10% in the median."}, "notes": ["The parameters are for atoms at rest. Velocities are for the γ ray of 37.13 keV. The coupling is eQVzz, for the ground level's tabulated quadrupole moment Q of −543 mb (Stone, IAEA, INDC(NDS)-0833, 2021).", "The isomer shift is against InSb, from the density at the nucleus by a straight line that is fitted to the measured shifts of 16 sites. In our tests that line put InSb itself at +0.47 mm/s, and not at zero. How well it ranks similar crystals hasn't been tested.", "Spin–orbit coupling is left out, which can move the gradients at and beside Sb. In our tests it moved some heavy elements' by next to nothing, and Bi's in Bi₂Se₃ by over half."], "structure": {"cell": {"a": 6.872, "b": 3.945, "c": 6.863, "beta": 109.34}, "sites": [["Sc", "2m", 0.2353, 0, 0.7505], ["Sc", "2n", 0.2347, 0.5, 0.2417], ["Ge", "1a", 0, 0, 0], ["Sb", "1e", 0.5, 0.5, 0], ["Se", "1f", 0, 0.5, 0.5], ["Se", "1g", 0.5, 0, 0.5]], "relaxed_in": "r²SCAN", "starting_structure": "a calculated one from the Alexandria database"}, "values": {"sites": {"Sb": {"isomer_shift_mm_per_s": 1.44, "quadrupole_coupling_mm_per_s": 0.51, "Vzz_1e21_V_per_m2": -1.17, "asymmetry": 0.63, "Vzz_axis": "at 20° to its shortest bond (to Sc)"}}}, "ground_state": {"method": "r²SCAN", "program": "dft", "energy_above_hull_meV_per_atom": 36, "magnetic_order": "none"}, "notes_on_the_results": {"notes": ["By Löwdin's projections, Sb's valence shell holds 1.56 s and 4.07 p electrons, of which the p orbital along the axis of Vzz holds 1.37 electrons, and the two across it 1.35 each on average. These counts move charge from anions to cations, so they compare only between sites with like neighbours, and to about 0.03 electron. In our tests an imbalance of under 0.2 electron followed the gradient poorly. In a few test crystals an s electron was worth about −19 mm/s of shift, and a p electron +1."]}, "run_times": {"this_property": ["r²SCAN single point with electric field gradients, 2 runs (8 atoms): 20 s (1,024 k-points) and 31 s (2,304 k-points) on 16 vCPUs (AMD EPYC).", "r²SCAN single point (8 atoms, 490 k-points): 13 s on 16 vCPUs (AMD EPYC).", "Together these used 17 vCPU-minutes."]}}